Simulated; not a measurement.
{"formula": "ZnCl2", "space_group": "Pna2_1", "property": "effective masses", "method": {"name": "r²SCAN+rVV10 without spin–orbit coupling or phonons, as the bare bands' conductivity masses, averaged over each edge's carriers at 300 K", "program": "The DFT code and BoltzTraP2 26.3.1", "known_error": "In our tests against HSE06 with spin–orbit coupling, r²SCAN's mean masses were 8% off for the electrons of 12 semiconductors and 13% off for the holes of nine, which were mostly too light."}, "notes": ["A carrier's mass is the harmonic mean over directions.", "The distance to the next band is the least at one k-point, among the states within 0.1 eV of the edge.", "The remaining notes are on the crystal's structure and ground state.", "The gap of a halide in r²SCAN+rVV10 is typically 25 to 35% too narrow, by our tests."], "values": {"electron_mass_mₑ": 0.45, "electron_masses_by_direction_mₑ": {"along c": 0.42, "along b": 0.45, "along a": 0.48}, "electron_density_of_states_mass_mₑ": 0.44, "effective_density_of_conduction_states_at_300_K_per_cm3": 7.3e+18, "conduction_bottom_at": "Γ", "distance_to_the_next_conduction_band_eV": 1.3, "hole_mass_mₑ": 2.6, "hole_masses_by_direction_mₑ": {"along a": 2.0, "along c": 2.9, "along b": 3.2}, "hole_density_of_states_mass_mₑ": 3.4, "effective_density_of_valence_states_at_300_K_per_cm3": 1.5e+20, "valence_top_at": "Γ", "distance_to_the_next_valence_band_eV": 0.0}, "structure": {"cell": {"a": 6.367, "b": 7.518, "c": 6.055}, "sites": [["Zn", "4a", 0.0839, 0.125, 0], ["Cl", "4a", 0.0751, 0.1259, 0.3755], ["Cl", "4a", 0.0807, 0.6268, 0.3744]], "relaxed_in": "r²SCAN+rVV10", "starting_structure": "a calculated one from the Materials Project"}, "ground_state": {"method": "r²SCAN+rVV10", "program": "dft", "energy_above_hull_meV_per_atom": 0, "magnetic_order": "none"}, "run_times": {"this_property": ["r²SCAN+rVV10 single point with band energies, 5 runs (12 atoms, 36 k-points): from 8 s (bands at 45 k-points) to 18 s (bands at 320 k-points) on 16 vCPUs (AMD EPYC), summing to 63 s.", "r²SCAN+rVV10 single point with band energies (12 atoms, 36 k-points, bands at 34 k-points): 12 s on 4 vCPUs (AMD EPYC).", "BoltzTraP2, band interpolation and Boltzmann transport (12 atoms, 7 bands, 387 irreducible k-points): 12 s on 4 vCPUs (AMD EPYC).", "Together these used 18 vCPU-minutes."]}}